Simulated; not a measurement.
{"formula": "Pt6Zn5Al", "space_group": "Immm", "property": "Bader charges", "method": {"name": "r²SCAN, with Bader's analysis of the density", "program": "our DFT code", "known_error": "In our tests on over 100 crystals, our DFT code's and VASP's mean charges of an element differed by 0.01 e in the median, and by about 0.3 e at most, in perchlorates, where our DFT code's match a calculation with all the electrons."}, "notes": ["Sites are numbered by element in the order of the structure's list, and are given only where an element's atoms differ by 0.05 e or more.", "A Bader charge is not an oxidation state: in a salt it's usually smaller, and in an alloy it also counts how the atoms share the space.", "Our own script averages the atoms' charges, and gives any maximum of the density on a bond between two like atoms of a non-metal or metalloid to those atoms.", "Electrons between the atoms, as in an electride, count as an atom's unless the density has a maximum there.", "The values leave out spin–orbit coupling."], "values": {"mean_charges_e": {"Pt": -0.91, "Zn": 0.66, "Al": 2.19}, "charges_of_unlike_sites_e": {"Pt1": -1.02, "Pt2": -0.86}, "mean_basin_volumes_Å3": {"Pt": 19.0, "Zn": 10.2, "Al": 4.8}}, "structure": {"cell": {"a": 4.034, "b": 6.974, "c": 12.083}, "sites": [["Pt", "4g", 0, 0.2616, 0], ["Pt", "8l", 0, 0.2445, 0.3346], ["Zn", "2b", 0, 0.5, 0.5], ["Zn", "4i", 0, 0, 0.163], ["Zn", "4j", 0.5, 0, 0.3276], ["Al", "2c", 0.5, 0.5, 0]], "relaxed_in": "r²SCAN", "starting_structure": "a calculated one from the Alexandria database"}, "ground_state": {"method": "r²SCAN", "program": "our DFT code", "energy_above_hull_meV_per_atom": 0, "magnetic_order": "none"}, "run_times": {"this_property": ["Our DFT code, r²SCAN single point with Bader charges (12 atoms, 480 k-points): 43 s on 4 vCPUs (AMD EPYC)."]}}